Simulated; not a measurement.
{"formula": "MgSc2V2O8", "space_group": "C2", "property": "effective masses", "method": {"name": "r²SCAN+U without spin–orbit coupling or phonons, as the bare bands' conductivity masses, averaged over each edge's carriers at 300 K", "program": "The DFT code and BoltzTraP2 26.3.1"}, "notes": ["A carrier's mass is the harmonic mean over directions.", "The distance to the next band is the least at one k-point, among the states within 0.1 eV of the edge.", "A density-of-states mass is that of one band with both spins which would hold as many carriers.", "The moments are held in their order, which a real crystal may have lost at 300 K. Another order, even of nearly the same energy, can halve or double a heavy mass.", "Values are capped at 50 mₑ. A heavier mass is only rough, and the interpolation's noise can make it far too light.", "These masses can depend strongly on the U, and with the same U two codes differed by a quarter in one of our tests. Real carriers in such a crystal may hop as small polarons, which are left out.", "Coordinates of k are in the reciprocal axes of the conventional cell.", "The remaining notes are on the crystal's structure and ground state.", "r²SCAN+U can choose the wrong magnetic order, or give one to a crystal that really has none.", "A U can give moments to a compound with one d electron that really has none, as it does the metal SrVO₃, and VO₂, whose ions really pair."], "caution": "Some of these results are doubtful; see the notes after them.", "structure": {"cell": {"a": 6.121, "b": 14.145, "c": 4.856, "beta": 128.62}, "sites": [["Mg", "2a", 0, 0, 0], ["Sc", "2a", 0, 0.3222, 0], ["Sc", "2b", 0, 0.6629, 0.5], ["V", "2a", 0, 0.8046, 0], ["V", "2b", 0, 0.1639, 0.5], ["O", "4c", 0.1892, 0.0812, 0.4232], ["O", "4c", 0.2207, 0.8966, 0.007], ["O", "4c", 0.2389, 0.2033, 0.976], ["O", "4c", 0.2377, 0.7715, 0.4794]], "relaxed_in": "r²SCAN+U (U = 1 eV on V)", "starting_structure": "a calculated one from the Materials Project"}, "values": {"electron_mass_mₑ": 6.9, "electron_masses_by_direction_mₑ": {"at 2° from c": 2.5, "at 2° from the normal to the bc plane": 42, "along b": "over 50"}, "electron_density_of_states_mass_mₑ": 7.1, "effective_density_of_conduction_states_at_300_K_per_cm3": 4.8e+20, "conduction_bottom_at": "Γ", "distance_to_the_next_conduction_band_of_its_spin_eV": 0.02, "distance_to_the_conduction_bottom_of_the_other_spin_eV": 0.75, "hole_mass_mₑ": 6.0, "hole_masses_by_direction_mₑ": {"at 8° from a": 3.0, "at 8° from the normal to the ab plane": 6.5, "along b": "over 50"}, "hole_density_of_states_mass_mₑ": 5.1, "effective_density_of_valence_states_at_300_K_per_cm3": 2.9e+20, "valence_top_at": "zone-boundary point k = (0.5, 0.5, −0.5)", "distance_to_the_next_valence_band_of_its_spin_eV": 0.2, "distance_to_the_valence_top_of_the_other_spin_eV": 1.89}, "ground_state": {"method": "r²SCAN+U", "program": "dft", "energy_above_hull_meV_per_atom": 83, "magnetic_order": "ferromagnetic", "kind_of_order_is_decided_in_this_method": false}, "notes_on_the_results": {"notes": ["Electrons, whose edge lies at Γ: 2.46 mₑ at 2° from c, 42.2 at 2° from the normal to the bc plane and 360 along b, with a harmonic mean of 6.93. Their density-of-states mass, that of one band with both spins which would hold as many carriers as all their valleys do, is 7.11 mₑ. At the edge's own wavevector, the next band of its spin lies 0.11 eV higher. Among the states within 0.1 eV of the edge, that vertical distance falls to about 0.02 eV. The other spin's edge lies about 0.75 eV higher.", "Holes, whose edge lies at the zone-boundary point k = (0.5, 0.5, −0.5): 3.03 mₑ at 8° from a, 6.52 at 8° from the normal to the ab plane and 59 along b, with a harmonic mean of 5.99. Their density-of-states mass, that of one band with both spins which would hold as many carriers as all their valleys do, is 5.14 mₑ. At the edge's own wavevector, the next band of its spin lies 0.45 eV lower. Among the states within 0.1 eV of the edge, that vertical distance falls to about 0.20 eV. The other spin's edge lies about 1.89 eV lower.", "The gap of these bands, 1.13 eV, is well under HSE06's, 2.78, but HSE06 can overstate the gaps of such compounds, so either may be the nearer.", "The remaining notes are on the crystal's structure and ground state.", "Learned potentials relaxed some other structures of this formula and put them higher, and DFT didn't calculate them, so one may still be lower.", "The magnetic order is undecided, since the lowest states are too close to rank with confidence."], "on_the_method": {"known_error": "We have no test on magnets or on bands as narrow as its electrons' and holes', whose masses depend strongly on the functional and the U, and whose real carriers often hop as small polarons."}}, "run_times": {"this_property": ["r²SCAN+U single point with band energies, 6 runs (13 atoms, 384 k-points, spin-polarised): from 22 s (bands at 1 k-point) to 62 s (bands at 320 k-points) on 16 vCPUs (AMD EPYC), summing to 3.9 min.", "BoltzTraP2, band interpolation and Boltzmann transport (13 atoms, 5 bands, 446 irreducible k-points): 6 s on 4 vCPUs (Intel Xeon).", "Together these used 62 vCPU-minutes."]}}